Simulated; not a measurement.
{"formula": "VNiAu", "space_group": "I4mm", "property": "magnetic moments under pressure", "method": {"name": "r²SCAN, from cells of slightly less and more volume with the shape and atoms relaxed, at 0 K", "program": "dft", "known_error": "In our tests of r²SCAN on three strongly magnetic metals, the net moment's fall with pressure was within 12% of the measured one in two of them, but three times too small in YFe₂, and in 29 crystals whose d ln m/d ln V was 1 or more, another meta-GGA found no magnetic order in half, and typically differed by a factor of two in the rest."}, "notes": ["r²SCAN can give V, Cr or Mn moments that are too large, or that the real metal lacks, and may then make it far too soft. In one test, on ten metals in which a third or more of the atoms were of those elements and had at least 1 μB, three bulk moduli were 24 to 43% below the measured ones, and the rest within 18%.", "The values leave out spin–orbit coupling.", "The remaining notes are on the crystal's structure and ground state.", "r²SCAN can give a metal moments that are too large, or that the real one lacks, and can choose the wrong order."], "caution": "Some of these results are doubtful; see the notes after them.", "values": {"log_moment_slope_with_log_volume": 2.1, "hydrostatic_bulk_modulus_GPa": 179}, "structure": {"cell": {"a": 3.155, "c": 8.317}, "sites": [["V", "2a", 0, 0, 0], ["Ni", "2a", 0, 0, 0.3575], ["Au", "2a", 0, 0, 0.6812]], "relaxed_in": "r²SCAN", "starting_structure": "a calculated one from the Alexandria database"}, "ground_state": {"method": "r²SCAN", "program": "dft", "energy_above_hull_meV_per_atom": 85, "magnetic_order": "antiferromagnetic"}, "notes_on_the_results": {"notes": ["With 2% less and more volume (steps of 0.02 in ln V), and the shape and atoms relaxed, in the same magnetic order, the pressure changes by +3.77 and −3.38 GPa, which is a bulk modulus of 179 GPa. Each 1% of volume changes a by 0.35% and c by 0.30%.", "The integral of the spin density's size, which is 0.61 μB per atom, changes by −4.10% when squeezed and by +4.32% when stretched, so d ln m/d ln V is 2.10.", "In this method a strain lowers the structure's energy, so it is mechanically unstable, and these results are for it with its symmetry kept."]}, "run_times": {"this_property": ["r²SCAN relaxation in a fixed cell, 5 runs (6 atoms, 968 k-points, spin-polarised): from 8 s (2 steps) to 33 s (4 steps) on 16 vCPUs, summing to 85 s."]}}